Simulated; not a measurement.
{"formula": "Ru2HfSb", "space_group": "P4/mmm", "property": "Bader charges", "method": {"name": "r²SCAN, with Bader's analysis of the density", "program": "our DFT code", "known_error": "In our tests on over 100 crystals, our DFT code's and VASP's mean charges of an element differed by 0.01 e in the median, and by about 0.3 e at most, in perchlorates, where our DFT code's match a calculation with all the electrons."}, "notes": ["A Bader charge is not an oxidation state: in a salt it's usually smaller, and in an alloy it also counts how the atoms share the space.", "Our own script averages the atoms' charges, and gives any maximum of the density on a bond between two like atoms of a non-metal or metalloid to those atoms.", "Electrons between the atoms, as in an electride, count as an atom's unless the density has a maximum there.", "The values leave out spin–orbit coupling."], "caution": "The crystal's structure or ground state is in some doubt; see the notes after the results.", "structure": {"cell": {"a": 4.37, "c": 3.48}, "sites": [["Ru", "2e", 0, 0.5, 0.5], ["Hf", "1a", 0, 0, 0], ["Sb", "1c", 0.5, 0.5, 0]], "relaxed_in": "r²SCAN", "starting_structure": "a calculated one from the Alexandria database"}, "values": {"mean_charges_e": {"Ru": -0.87, "Hf": 1.67, "Sb": 0.06}, "mean_basin_volumes_Å3": {"Ru": 18.0, "Hf": 12.4, "Sb": 18.1}}, "ground_state": {"method": "r²SCAN", "program": "our DFT code", "energy_above_hull_meV_per_atom": 105, "magnetic_order": "none"}, "notes_on_the_results": {"notes": ["The remaining notes are on the crystal's structure and ground state.", "Another structure of this formula, one built by analogy with a form of HfTc₂Sb, in space group I4/mmm, lies 8 meV per atom below the crystal."]}, "run_times": {"this_property": ["Our DFT code, r²SCAN single point with Bader charges (4 atoms, 3,146 k-points): 12 s on 4 vCPUs (AMD EPYC)."]}}